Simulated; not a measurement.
{"material": "amorphous B₄₇N₄₁H₁₂ at 2.816 g/cm³", "nominal_atomic_percent": {"B": 47.0, "H": 12.0, "N": 41.0}, "how_its_cells_were_made": "Learned potentials (NEPs) cooled 6 melts of about 109 atoms (starting temperature 4000 K) at 8.8 to 560 K/ps, at the stated density. Of several coolings of each, the amorphous one of lowest energy was annealed by the learned potential PET-MAD. The amorphous ones were 4 from NEP89. VASP, in r²SCAN+rVV10 without spin, then relaxed each glass's atoms at 0 K. Springs hindered gas molecules from forming while it was hot. The density is an input. So fast a quench leaves far more dangling bonds than a real film has, and the composition may really crystallise or unmix.", "cell": "Number 3 of 4. One cell's values scatter about the glass's.", "atoms_in_the_cell": {"B": 51, "H": 13, "N": 44}, "structure": {"method": "A learned potential's quench, last relaxed in r²SCAN+rVV10 by our DFT code.", "cubic_cell_side_angstrom": 8.863, "positions_angstrom": {"B": [[2.12, 8.1, 3.74], [6.08, 0.06, 5.49], [2.31, 5.26, 4.68], [6.13, 3.31, 5.34], [6.69, 5.03, 5.81], [8.42, 7.06, 0.64], [3.55, 3.93, 0.77], [3.29, 7.09, 8.54], [4.4, 6.96, 4.75], [5.13, 4.39, 7.59], [0.59, 4.35, 0.31], [8.58, 5.91, 4.38], [1.69, 1.09, 5.42], [8.07, 1.13, 6.44], [3.82, 5.75, 2.7], [1.67, 8.37, 1.34], [3.41, 2.99, 4.0], [8.63, 2.93, 2.39], [7.24, 5.49, 8.3], [4.88, 1.46, 0.41], [0.88, 2.7, 7.2], [7.01, 2.25, 4.43], [7.24, 3.44, 6.75], [4.32, 0.49, 3.86], [8.15, 8.56, 4.33], [0.36, 5.08, 6.66], [5.47, 0.08, 0.92], [1.22, 1.39, 3.08], [0.13, 7.62, 6.31], [4.85, 4.59, 5.08], [6.43, 0.69, 8.57], [8.61, 7.34, 2.34], [0.3, 0.36, 8.33], [1.22, 6.84, 8.2], [6.22, 5.59, 3.54], [2.5, 4.83, 7.63], [2.4, 3.53, 2.8], [3.94, 7.5, 2.12], [5.58, 5.04, 1.15], [6.22, 8.16, 2.98], [1.67, 5.35, 0.95], [6.62, 8.11, 7.78], [2.77, 1.09, 7.57], [0.85, 3.38, 4.76], [7.92, 2.41, 0.03], [1.43, 5.98, 2.41], [5.46, 1.71, 7.55], [3.0, 7.87, 6.18], [1.52, 2.17, 0.82], [4.92, 6.82, 6.35], [7.91, 5.46, 1.88]], "H": [[3.04, 0.56, 2.41], [4.71, 1.98, 5.13], [5.38, 0.83, 6.11], [2.73, 5.34, 6.6], [3.67, 0.01, 0.64], [5.04, 2.43, 1.1], [6.58, 2.76, 2.44], [3.23, 3.65, 5.97], [3.58, 3.03, 7.83], [6.94, 7.12, 5.99], [6.46, 7.07, 0.49], [7.95, 0.7, 1.25], [6.91, 2.98, 0.26]], "N": [[2.51, 0.35, 6.34], [5.95, 4.92, 8.68], [4.07, 1.42, 7.96], [3.39, 4.07, 5.07], [5.79, 3.03, 6.94], [7.9, 0.93, 0.26], [7.46, 0.89, 5.1], [6.55, 5.35, 2.18], [1.37, 0.51, 4.17], [1.43, 0.98, 1.74], [1.33, 7.54, 2.55], [1.49, 1.59, 8.23], [0.15, 3.01, 0.93], [8.19, 2.41, 7.24], [7.41, 2.55, 3.01], [8.84, 5.8, 2.91], [0.63, 6.52, 7.02], [4.82, 5.72, 3.93], [3.16, 7.99, 0.82], [0.78, 4.86, 5.13], [1.24, 2.43, 5.74], [7.15, 5.62, 4.58], [7.64, 8.27, 3.03], [7.17, 7.06, 8.6], [5.26, 5.33, 6.37], [2.43, 5.16, 3.2], [4.27, 4.84, 1.59], [8.36, 5.38, 0.47], [0.94, 2.91, 3.32], [5.39, 8.45, 4.23], [6.25, 7.74, 6.42], [2.81, 7.12, 4.85], [3.71, 4.01, 8.12], [2.34, 5.97, 8.64], [3.4, 8.68, 3.01], [8.72, 0.02, 6.97], [5.43, 7.87, 1.83], [1.11, 4.13, 7.65], [2.57, 3.13, 1.35], [4.11, 1.81, 4.33], [8.73, 7.41, 4.97], [7.69, 4.9, 6.95], [3.84, 7.34, 7.26], [0.79, 7.96, 0.15]]}}, "density": {"method": "It's an input.", "g_per_cm3": 2.82}, "pressure": {"method": "The static pressure at that density, in r²SCAN+rVV10 by our DFT code.", "known_error": "It was within 1.5 GPa of VASP's in 19 films. It depends on the quench, and isn't a prediction of a deposited film's stress.", "caution": "Some of these results are doubtful; see the notes after them.", "gpa": 12.8, "notes_on_the_results": {"caution": ["At this density the quenched network is strongly compressed, so the values below aren't those of a film that is free of stress."]}}, "thermal_conductivity": {"method": "Calculated by the harmonic theory of Allen and Feldman, in r²SCAN+rVV10 without spin, by our plane-wave PAW DFT code. That relaxed the cell's atoms again at its volume, to 0.003 eV/Å, and found its force constants by perturbation theory, at 500 eV and the k-point (¼, ¼, ¼). They were interpolated to 4×4×4 wavevectors, with the long-ranged forces of the Born charges. A mode's diffusivity sums its couplings to the others by the heat flux, and we gave that sum's delta function a Gaussian's standard deviation of 2.5 meV, which is four spacings of the lower half of the modes. The modes have Bose–Einstein statistics, and the structure is frozen at every temperature. Anharmonicity, the long free paths of sound waves, any electrons' heat and a film's interfaces are left out.", "known_error": "It failed its check, and can read far too low. For 17 films of silicon nitride, silicon and carbon at room temperature, it gave a median 0.7 of the measured value, and 0.4 to 1.0 for eight in ten. It told them apart no better than one constant does. Hydrogenated silicon came out at a third of the measured value, and a bulk diamond-like carbon at under a tenth. Three carbon films read 0.8 to 1.5 at room temperature, and 0.4 to 0.9 at 100 K.", "cautions": ["Some of these results are doubtful; see the notes after them."], "at_300_k_w_per_m_k": 1.84, "along_x_y_and_z_at_300_k_w_per_m_k": [1.66, 1.71, 2.16], "by_temperature_w_per_m_k": {"100 K": 0.421, "150 K": 0.799, "200 K": 1.19, "250 K": 1.54, "300 K": 1.84, "400 K": 2.29, "500 K": 2.59, "600 K": 2.8}, "notes_on_the_results": {"cautions": ["In this cell, halving or doubling the Gaussian changes the value at 100 K by 31%."]}}, "dielectric_response": {"method": "Perturbation theory in r²SCAN+rVV10 by our DFT code, on a shifted 2×2×2 mesh, with the ions' part from the harmonic modes at Γ. One soft mode can dominate that part in a cell.", "known_error": "These weren't checked against measurements, and defect levels in a quenched cell's gap can inflate them. In 16 cells the electronic constant was a median 7% above that of a method in VASP, and the static one 11%.", "electronic_dielectric_constant": 5.19, "static_dielectric_constant": 8.5, "mean_born_charges_e": {"B": 1.73, "H": 0.22, "N": -2.08}}, "notes_on_the_results": {"remarks": ["2 of the 6 melts ended with crystallites or stacked layers, and are left out."]}, "run_times": ["r²SCAN+rVV10 relaxation, perturbation theory with a field and Allen–Feldman sums in our DFT code (108 atoms): 354 s on 16 vCPUs (AMD EPYC)."]}